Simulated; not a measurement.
{"formula": "NaTiVS4", "space_group": "Cm", "property": "magnetic ground state among collinear orders", "method": {"name": "r²SCAN", "program": "dft", "known_error": "On insulators without a U in our tests, it told rightly whether a magnet has a net moment or is an antiferromagnet in 124 of 135, missed measured ordered moments by 0.4 μB on average, and gave an order to 9 of 22 that really have none. Its competing phases and elements may have used any of our builds. Put on one zero, their energies agreed within 0.13 meV per atom in nine of ten, but about one magnetic run in fifty ended in another state."}, "notes": ["The moments are spins alone, and a site's is that within a sphere whose radius is about 0.4 of its atom's shortest bond.", "A label such as S1 counts that element's sites, in the structure's order."], "caution": "Some of these results are doubtful; see the notes after them.", "structure": {"cell": {"a": 13.978, "b": 3.451, "c": 5.938, "beta": 97.57}, "sites": [["Na", "2a", 0, 0, 0], ["Ti", "2a", 0.2491, 0, 0.4098], ["V", "2a", 0.7486, 0, 0.8874], ["S", "2a", 0.1455, 0, 0.6972], ["S", "2a", 0.3476, 0, 0.0881], ["S", "2a", 0.6497, 0, 0.1989], ["S", "2a", 0.8522, 0, 0.5882]], "relaxed_in": "r²SCAN", "starting_structure": "a calculated one from the Materials Project"}, "values": {"magnetic_order": "antiferromagnetic", "kind_of_order_is_decided_in_this_method": true, "net_moment_μB_per_formula_unit": 0.0, "site_moments_μB": {"Ti": [0.06, -0.06], "V": [1.57, -1.57], "S1": [0.04, -0.04], "S2": [0.04, -0.04]}, "list_of_orders": [{"order": "the ground state's order (spins opposed in none of the V–V pairs at 3.45 Å, all at 5.95 Å and none at 7.18 Å)", "energy_meV_per_magnetic_atom": -9.8}, {"order": "spins opposed in none of the V–V pairs at 3.45 Å, all at 5.95 Å and all at 7.18 Å", "energy_meV_per_magnetic_atom": -9.7}, {"order": "spins opposed in none of the V–V pairs at 3.45 Å, all at 5.95 Å and half at 7.18 Å", "energy_meV_per_magnetic_atom": -9.2}, {"order": "parallel spins", "energy_meV_per_magnetic_atom": 0}, {"order": "spins opposed in all of the V–V pairs at 3.45 Å, none at 5.95 Å and half at 7.18 Å", "energy_meV_per_magnetic_atom": 33}]}, "ground_state": {"method": "r²SCAN", "program": "dft", "energy_above_hull_meV_per_atom": 0}, "notes_on_the_results": {"notes": ["By their coarse meshes of k-points, the list's energies can be several meV off.", "Spins are parallel out to 3.45 Å, and opposed in all of the V–V pairs at 5.94 Å and in all at 6.87 Å. The spins form alternating (001) layers, 5.9 Å apart.", "This is the lowest state found from ten collinear starts. The list's distances and energies, per V, are from rougher runs with fewer k-points, on the structure relaxed from parallel spins. With the two compared states relaxed and with the full k-points, this state lies 10.5 meV per V below parallel spins. The list leaves out further states, from +0.2 up.", "Calculated moments can open a gap as narrow as this crystal's in one that is really a metal, as r²SCAN's do in TaSe₂, though a real gap may also be wider."]}}